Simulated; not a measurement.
{"formula": "MnPd4Zn5", "space_group": "P4/mmm", "property": "altermagnetism and spin splitting", "method": {"name": "r²SCAN", "program": "dft", "known_error": "Its classing of a given order agreed with a second analysis for all 137 antiferromagnets in our tests, so it is as sure as the calculated order and structure."}, "notes": ["In the calculated order, spins are opposed in all of the Mn–Mn pairs at 3.08 Å and in none at 4.35 Å. The real crystal's pattern can be another.", "The remaining notes are on the crystal's structure and ground state.", "r²SCAN can give a metal moments that are too large, or that the real one lacks, and can choose the wrong order."], "caution": "The crystal's structure or ground state is in some doubt; see the notes after the results.", "structure": {"cell": {"a": 3.078, "c": 14.797}, "sites": [["Mn", "1a", 0, 0, 0], ["Pd", "2g", 0, 0, 0.2], ["Pd", "2g", 0, 0, 0.4004], ["Zn", "1d", 0.5, 0.5, 0.5], ["Zn", "2h", 0.5, 0.5, 0.1027], ["Zn", "2h", 0.5, 0.5, 0.3]], "relaxed_in": "r²SCAN", "starting_structure": "a calculated one from the Alexandria database"}, "values": {"is_altermagnet": false, "largest_spin_moment_within_a_sphere_μB": 3.9}, "ground_state": {"method": "r²SCAN", "program": "dft", "energy_above_hull_meV_per_atom": 20, "magnetic_order": "antiferromagnetic"}, "notes_on_the_results": {"notes": ["It isn't an altermagnet, since a translation takes one spin's atoms to the other's, which makes the two spins' bands the same at every k-point. None of the orders that were searched is one.", "The remaining notes are on the crystal's structure and ground state.", "Against the structure on which the magnetic orders were first compared, the lowest one's relaxation strains the crystal by up to 2.7% and shifts atoms by up to 0.05 Å."]}}